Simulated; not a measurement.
{"formula": "SnWO4", "space_group": "Pnna", "property": "effective masses", "method": {"name": "r²SCAN without spin–orbit coupling or phonons, as the bare bands' conductivity masses, averaged over each edge's carriers at 300 K", "program": "The DFT code and BoltzTraP2 26.3.1", "known_error": "In our tests against HSE06 with spin–orbit coupling, r²SCAN's mean masses were 8% off for the electrons of 12 semiconductors and 13% off for the holes of nine, which were mostly too light."}, "notes": ["A carrier's mass is the harmonic mean over directions.", "The distance to the next band is the least at one k-point, among the states within 0.1 eV of the edge.", "Spin–orbit coupling on its heavy atoms can change the masses markedly.", "Coordinates of k are in the reciprocal axes of the conventional cell.", "The remaining notes are on the crystal's structure and ground state.", "The gap in r²SCAN is typically 20 to 30% too narrow, by our tests."], "caution": "Some of these results are doubtful; see the notes after them.", "structure": {"cell": {"a": 5.629, "b": 11.713, "c": 5.017}, "sites": [["Sn", "4c", 0.25, 0, 0.2132], ["W", "4d", 0.6616, 0.25, 0.25], ["O", "8e", 0.0965, 0.1049, 0.8988], ["O", "8e", 0.1311, 0.7036, 0.999]], "relaxed_in": "r²SCAN", "starting_structure": "a measured one from the Crystallography Open Database"}, "values": {"electron_mass_mₑ": 2.0, "electron_masses_by_direction_mₑ": {"along a": 0.93, "along c": 2.9, "along b": 18}, "electron_density_of_states_mass_mₑ": 4.4, "effective_density_of_conduction_states_at_300_K_per_cm3": 2.3e+20, "conduction_bottom_at": "Γ", "distance_to_the_next_conduction_band_eV": 0.0, "hole_mass_mₑ": 2.8, "hole_masses_by_direction_mₑ": {"along c": 2.4, "along a": 2.4, "along b": 4.2}, "hole_density_of_states_mass_mₑ": 5.8, "effective_density_of_valence_states_at_300_K_per_cm3": 3.5e+20, "valence_top_at": "near k = (0, 0, 0.24)", "distance_to_the_next_valence_band_eV": 0.0}, "ground_state": {"method": "r²SCAN", "program": "dft", "energy_above_hull_meV_per_atom": 2, "magnetic_order": "none"}, "notes_on_the_results": {"notes": ["With spin–orbit coupling the conduction bottom is at a point near k = (0, 0.5, 0.15), so the electrons' masses may differ from these."]}, "run_times": {"this_property": ["r²SCAN single point with band energies, 6 runs (24 atoms, 24 k-points): from 11 s (bands at 73 k-points) to 42 s (bands at 320 k-points) on 16 vCPUs (AMD EPYC), summing to 3.0 min.", "r²SCAN single point with band energies (24 atoms, 24 k-points, bands at 2 k-points): 38 s on 4 vCPUs (Intel Xeon).", "BoltzTraP2, band interpolation and Boltzmann transport (24 atoms, 5 bands, 566 irreducible k-points): 13 s on 4 vCPUs (Intel Xeon).", "Together these used 51 vCPU-minutes."]}}